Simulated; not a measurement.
{"formula": "EuMoO4F", "space_group": "P2_1/c", "property": "infrared spectrum", "method": {"name": "r²SCAN, from the harmonic vibrations at Γ and the Born charges, with those charges from Berry phases, and with the electronic permittivity in HSE06", "program": "dft", "known_error": "In our tests of r²SCAN on 200 measured infrared and Raman lines of 41 crystals, half of the frequencies were within 1.6% and nine in ten within 7%, soft ones worst, but no intensity was compared with a measurement; none of those tests was on a magnet."}, "notes": ["In our tests HSE06's electronic permittivity was 5% below the measured one in MnO, but 20 and 51% above it in two compounds of Eu.", "By symmetry, the optical modes are 21Ag + 21Bg, seen in Raman spectra alone; and 20Au + 19Bu, seen in infrared spectra alone.", "Only a few kinds of bond are examined in naming a mode's motion, so it may also stretch others.", "The lines are at their harmonic, transverse frequencies. Stability away from Γ wasn't calculated. Intensities are areas, averaged over directions and for a mole of the formula as it's written. A relative one has the largest as 100, and is null where symmetry forbids the line. Brackets give the direction of the field that is absorbed. Only the main shares of the kinetic energy are given.", "The remaining notes are on the crystal's structure and ground state.", "r²SCAN puts Eu's filled 4f levels too high, which narrows the gap of a compound of divalent Eu or closes it, and its volume can be 5% too small. It also binds trivalent Eu too weakly, by about 0.6 eV for each Eu atom beyond its usual error, in our test against measurement.", "Beside the open 4f shell of trivalent Ce, Eu or Yb, the gap in r²SCAN usually opens at the 4f levels, and was 4 to 8 times too narrow in our tests on five oxides.", "r²SCAN can choose the wrong magnetic order, or give one to a crystal that really has none."], "caution": "The crystal's structure or ground state is in some doubt; see the notes after the results.", "structure": {"cell": {"a": 5.287, "b": 12.452, "c": 6.737, "beta": 112.89}, "sites": [["Eu", "4e", 0.1373, 0.0541, 0.2982], ["Mo", "4e", 0.424, 0.1423, 0.8699], ["O", "4e", 0.2039, 0.0636, 0.9638], ["O", "4e", 0.2673, 0.6558, 0.411], ["O", "4e", 0.3047, 0.2275, 0.2896], ["O", "4e", 0.4969, 0.071, 0.6648], ["F", "4e", 0.0387, 0.5985, 0.9554]], "relaxed_in": "r²SCAN", "starting_structure": "a calculated one from the Materials Project"}, "values": {"infrared_active_lines": 39, "strongest_line_cm-1": 714, "its_intensity_km_per_mol": 1491, "total_intensity_km_per_mol": 5745, "highest_polar_longitudinal_frequency_cm-1": 990, "lines": [{"frequency_cm-1": 45, "symmetry": "Au (∥ b)", "relative_intensity": 0, "raman_active": false, "kinetic_energy": "Eu 50%, Mo 28%, O 15%"}, {"frequency_cm-1": 52, "symmetry": "Au (∥ b)", "relative_intensity": 0, "raman_active": false, "kinetic_energy": "Eu 55%, Mo 21%, O 17%"}, {"frequency_cm-1": 83, "symmetry": "Bg", "relative_intensity": null, "raman_active": true, "kinetic_energy": "O 54%, Mo 40%"}, {"frequency_cm-1": 87, "symmetry": "Ag", "relative_intensity": null, "raman_active": true, "kinetic_energy": "Mo 55%, O 24%, Eu 20%", "motion": "shifts MoO₄ groups"}, {"frequency_cm-1": 94, "symmetry": "Ag", "relative_intensity": null, "raman_active": true, "kinetic_energy": "O 39%, Mo 36%, Eu 22%", "motion": "shifts MoO₄ groups"}, {"frequency_cm-1": 98, "symmetry": "Ag", "relative_intensity": null, "raman_active": true, "kinetic_energy": "Eu 61%, Mo 20%, O 15%"}, {"frequency_cm-1": 100, "symmetry": "Bu (⊥ b)", "relative_intensity": 0, "raman_active": false, "kinetic_energy": "Eu 35%, Mo 30%, O 27%"}, {"frequency_cm-1": 102, "symmetry": "Bg", "relative_intensity": null, "raman_active": true, "kinetic_energy": "Mo 42%, O 32%, Eu 23%", "motion": "shifts MoO₄ groups"}, {"frequency_cm-1": 103, "symmetry": "Au (∥ b)", "relative_intensity": 0, "raman_active": false, "kinetic_energy": "O 39%, F 36%, Mo 19%"}, {"frequency_cm-1": 111, "symmetry": "Bu (⊥ b)", "relative_intensity": 2, "raman_active": false, "kinetic_energy": "F 49%, Eu 32%"}, {"frequency_cm-1": 116, "symmetry": "Bg", "relative_intensity": null, "raman_active": true, "kinetic_energy": "Eu 77%"}, {"frequency_cm-1": 121, "symmetry": "Ag", "relative_intensity": null, "raman_active": true, "kinetic_energy": "Eu 67%, F 17%"}, {"frequency_cm-1": 125, "symmetry": "Bg", "relative_intensity": null, "raman_active": true, "kinetic_energy": "Eu 76%"}, {"frequency_cm-1": 127, "symmetry": "Au (∥ b)", "relative_intensity": 0, "raman_active": false, "kinetic_energy": "Mo 36%, Eu 27%, O 26%"}, {"frequency_cm-1": 134, "symmetry": "Bg", "relative_intensity": null, "raman_active": true, "kinetic_energy": "F 52%, O 25%"}, {"frequency_cm-1": 135, "symmetry": "Bu (⊥ b)", "relative_intensity": 7, "raman_active": false, "kinetic_energy": "O 38%, Eu 37%, Mo 22%"}, {"frequency_cm-1": 139, "symmetry": "Ag", "relative_intensity": null, "raman_active": true, "kinetic_energy": "F 50%, Eu 26%, O 20%"}, {"frequency_cm-1": 148, "symmetry": "Bg", "relative_intensity": null, "raman_active": true, "kinetic_energy": "O 59%, Mo 37%", "motion": "shifts MoO₄ groups"}, {"frequency_cm-1": 149, "symmetry": "Au (∥ b)", "relative_intensity": 0, "raman_active": false, "kinetic_energy": "O 39%, Eu 33%, Mo 23%"}, {"frequency_cm-1": 149, "symmetry": "Bu (⊥ b)", "relative_intensity": 9, "raman_active": false, "kinetic_energy": "Mo 41%, Eu 30%, O 28%", "motion": "shifts MoO₄ groups"}, {"frequency_cm-1": 154, "symmetry": "Au (∥ b)", "relative_intensity": 4, "raman_active": false, "kinetic_energy": "O 56%, Eu 23%"}, {"frequency_cm-1": 155, "symmetry": "Ag", "relative_intensity": null, "raman_active": true, "kinetic_energy": "O 83%", "motion": "turns MoO₄ groups"}, {"frequency_cm-1": 160, "symmetry": "Bu (⊥ b)", "relative_intensity": 8, "raman_active": false, "kinetic_energy": "Eu 31%, O 26%, F 22%"}, {"frequency_cm-1": 162, "symmetry": "Bg", "relative_intensity": null, "raman_active": true, "kinetic_energy": "Eu 61%, O 16%"}, {"frequency_cm-1": 169, "symmetry": "Ag", "relative_intensity": null, "raman_active": true, "kinetic_energy": "Eu 44%, O 33%, Mo 19%"}, {"frequency_cm-1": 184, "symmetry": "Ag", "relative_intensity": null, "raman_active": true, "kinetic_energy": "Mo 33%, Eu 30%, O 25%"}, {"frequency_cm-1": 185, "symmetry": "Au (∥ b)", "relative_intensity": 5, "raman_active": false, "kinetic_energy": "O 50%, Mo 24%, Eu 19%"}, {"frequency_cm-1": 198, "symmetry": "Bu (⊥ b)", "relative_intensity": 0, "raman_active": false, "kinetic_energy": "O 90%", "motion": "turns MoO₄ groups"}, {"frequency_cm-1": 199, "symmetry": "Bg", "relative_intensity": null, "raman_active": true, "kinetic_energy": "O 43%, Mo 30%, F 15%"}, {"frequency_cm-1": 202, "symmetry": "Au (∥ b)", "relative_intensity": 2, "raman_active": false, "kinetic_energy": "O 67%", "motion": "turns MoO₄ groups"}, {"frequency_cm-1": 212, "symmetry": "Bg", "relative_intensity": null, "raman_active": true, "kinetic_energy": "O 63%, Eu 21%"}, {"frequency_cm-1": 221, "symmetry": "Ag", "relative_intensity": null, "raman_active": true, "kinetic_energy": "O 67%"}, {"frequency_cm-1": 221, "symmetry": "Bu (⊥ b)", "relative_intensity": 7, "raman_active": false, "kinetic_energy": "O 57%, Mo 15%"}, {"frequency_cm-1": 227, "symmetry": "Bg", "relative_intensity": null, "raman_active": true, "kinetic_energy": "O 80%", "motion": "turns MoO₄ groups"}, {"frequency_cm-1": 227, "symmetry": "Bu (⊥ b)", "relative_intensity": 2, "raman_active": false, "kinetic_energy": "O 80%, F 16%", "motion": "turns MoO₄ groups"}, {"frequency_cm-1": 230, "symmetry": "Ag", "relative_intensity": null, "raman_active": true, "kinetic_energy": "O 85%", "motion": "turns MoO₄ groups"}, {"frequency_cm-1": 232, "symmetry": "Au (∥ b)", "relative_intensity": 1, "raman_active": false, "kinetic_energy": "O 60%, F 23%"}, {"frequency_cm-1": 272, "symmetry": "Bu (⊥ b)", "relative_intensity": 1, "raman_active": false, "kinetic_energy": "O 68%, F 29%"}, {"frequency_cm-1": 276, "symmetry": "Au (∥ b)", "relative_intensity": 4, "raman_active": false, "kinetic_energy": "F 70%, O 21%", "motion": "stretches Eu–F"}, {"frequency_cm-1": 280, "symmetry": "Bg", "relative_intensity": null, "raman_active": true, "kinetic_energy": "F 59%, O 38%", "motion": "stretches Eu–F"}, {"frequency_cm-1": 282, "symmetry": "Bu (⊥ b)", "relative_intensity": 0, "raman_active": false, "kinetic_energy": "O 67%, F 20%", "motion": "bends MoO₄ groups"}, {"frequency_cm-1": 283, "symmetry": "Ag", "relative_intensity": null, "raman_active": true, "kinetic_energy": "O 57%, F 39%"}, {"frequency_cm-1": 298, "symmetry": "Au (∥ b)", "relative_intensity": 3, "raman_active": false, "kinetic_energy": "O 86%", "motion": "bends MoO₄ groups"}, {"frequency_cm-1": 302, "symmetry": "Ag", "relative_intensity": null, "raman_active": true, "kinetic_energy": "O 53%, F 34%", "motion": "bends MoO₄ groups"}, {"frequency_cm-1": 308, "symmetry": "Bg", "relative_intensity": null, "raman_active": true, "kinetic_energy": "O 71%, F 26%", "motion": "bends MoO₄ groups"}, {"frequency_cm-1": 310, "symmetry": "Bu (⊥ b)", "relative_intensity": 10, "raman_active": false, "kinetic_energy": "O 46%, F 42%", "motion": "stretches Eu–F"}, {"frequency_cm-1": 318, "symmetry": "Ag", "relative_intensity": null, "raman_active": true, "kinetic_energy": "O 72%, F 16%", "motion": "bends MoO₄ groups"}, {"frequency_cm-1": 332, "symmetry": "Au (∥ b)", "relative_intensity": 2, "raman_active": false, "kinetic_energy": "O 61%, F 28%", "motion": "bends MoO₄ groups"}, {"frequency_cm-1": 336, "symmetry": "Au (∥ b)", "relative_intensity": 2, "raman_active": false, "kinetic_energy": "O 61%, F 28%", "motion": "bends MoO₄ groups"}, {"frequency_cm-1": 340, "symmetry": "Bg", "relative_intensity": null, "raman_active": true, "kinetic_energy": "O 72%, Mo 20%", "motion": "bends MoO₄ groups"}, {"frequency_cm-1": 349, "symmetry": "Bu (⊥ b)", "relative_intensity": 3, "raman_active": false, "kinetic_energy": "O 48%, F 37%"}, {"frequency_cm-1": 350, "symmetry": "Ag", "relative_intensity": null, "raman_active": true, "kinetic_energy": "O 50%, F 44%"}, {"frequency_cm-1": 361, "symmetry": "Bg", "relative_intensity": null, "raman_active": true, "kinetic_energy": "F 49%, O 47%"}, {"frequency_cm-1": 366, "symmetry": "Au (∥ b)", "relative_intensity": 0, "raman_active": false, "kinetic_energy": "O 88%", "motion": "bends MoO₄ groups"}, {"frequency_cm-1": 372, "symmetry": "Bu (⊥ b)", "relative_intensity": 1, "raman_active": false, "kinetic_energy": "O 83%", "motion": "bends MoO₄ groups"}, {"frequency_cm-1": 376, "symmetry": "Ag", "relative_intensity": null, "raman_active": true, "kinetic_energy": "O 80%", "motion": "bends MoO₄ groups"}, {"frequency_cm-1": 380, "symmetry": "Bg", "relative_intensity": null, "raman_active": true, "kinetic_energy": "O 76%, F 18%", "motion": "bends MoO₄ groups"}, {"frequency_cm-1": 397, "symmetry": "Ag", "relative_intensity": null, "raman_active": true, "kinetic_energy": "O 61%, F 38%", "motion": "stretches Eu–O"}, {"frequency_cm-1": 398, "symmetry": "Bg", "relative_intensity": null, "raman_active": true, "kinetic_energy": "O 73%, F 26%", "motion": "stretches Eu–O"}, {"frequency_cm-1": 407, "symmetry": "Bu (⊥ b)", "relative_intensity": 8, "raman_active": false, "kinetic_energy": "O 86%", "motion": "bends MoO₄ groups"}, {"frequency_cm-1": 408, "symmetry": "Au (∥ b)", "relative_intensity": 0, "raman_active": false, "kinetic_energy": "O 87%", "motion": "bends MoO₄ groups"}, {"frequency_cm-1": 412, "symmetry": "Ag", "relative_intensity": null, "raman_active": true, "kinetic_energy": "O 89%", "motion": "bends MoO₄ groups"}, {"frequency_cm-1": 416, "symmetry": "Bg", "relative_intensity": null, "raman_active": true, "kinetic_energy": "O 89%", "motion": "bends MoO₄ groups"}, {"frequency_cm-1": 446, "symmetry": "Bu (⊥ b)", "relative_intensity": 3, "raman_active": false, "kinetic_energy": "O 74%, F 25%", "motion": "stretches Eu–O"}, {"frequency_cm-1": 450, "symmetry": "Au (∥ b)", "relative_intensity": 5, "raman_active": false, "kinetic_energy": "O 73%, F 24%", "motion": "stretches Eu–O"}, {"frequency_cm-1": 714, "symmetry": "Bu (⊥ b)", "relative_intensity": 100, "raman_active": false, "kinetic_energy": "O 77%, Mo 23%", "motion": "stretches Mo–O antisymmetrically"}, {"frequency_cm-1": 715, "symmetry": "Au (∥ b)", "relative_intensity": 2, "raman_active": false, "kinetic_energy": "O 77%, Mo 23%", "motion": "stretches Mo–O antisymmetrically"}, {"frequency_cm-1": 745, "symmetry": "Bg", "relative_intensity": null, "raman_active": true, "kinetic_energy": "O 81%, Mo 19%", "motion": "stretches Mo–O antisymmetrically"}, {"frequency_cm-1": 746, "symmetry": "Ag", "relative_intensity": null, "raman_active": true, "kinetic_energy": "O 80%, Mo 19%", "motion": "stretches Mo–O antisymmetrically"}, {"frequency_cm-1": 754, "symmetry": "Au (∥ b)", "relative_intensity": 66, "raman_active": false, "kinetic_energy": "O 81%, Mo 18%", "motion": "stretches Mo–O antisymmetrically"}, {"frequency_cm-1": 795, "symmetry": "Ag", "relative_intensity": null, "raman_active": true, "kinetic_energy": "O 81%, Mo 18%", "motion": "stretches Mo–O antisymmetrically"}, {"frequency_cm-1": 803, "symmetry": "Bu (⊥ b)", "relative_intensity": 10, "raman_active": false, "kinetic_energy": "O 82%, Mo 17%", "motion": "stretches Mo–O antisymmetrically"}, {"frequency_cm-1": 807, "symmetry": "Bg", "relative_intensity": null, "raman_active": true, "kinetic_energy": "O 84%, Mo 16%", "motion": "stretches Mo–O antisymmetrically"}, {"frequency_cm-1": 848, "symmetry": "Bu (⊥ b)", "relative_intensity": 61, "raman_active": false, "kinetic_energy": "O 80%, Mo 20%", "motion": "stretches Mo–O antisymmetrically"}, {"frequency_cm-1": 851, "symmetry": "Ag", "relative_intensity": null, "raman_active": true, "kinetic_energy": "O 80%, Mo 20%", "motion": "stretches Mo–O antisymmetrically"}, {"frequency_cm-1": 897, "symmetry": "Au (∥ b)", "relative_intensity": 37, "raman_active": false, "kinetic_energy": "O 82%, Mo 18%", "motion": "stretches Mo–O antisymmetrically"}, {"frequency_cm-1": 929, "symmetry": "Bg", "relative_intensity": null, "raman_active": true, "kinetic_energy": "O 90%", "motion": "stretches Mo–O"}, {"frequency_cm-1": 939, "symmetry": "Au (∥ b)", "relative_intensity": 7, "raman_active": false, "kinetic_energy": "O 96%", "motion": "stretches Mo–O"}, {"frequency_cm-1": 945, "symmetry": "Ag", "relative_intensity": null, "raman_active": true, "kinetic_energy": "O 97%", "motion": "stretches Mo–O"}, {"frequency_cm-1": 945, "symmetry": "Bu (⊥ b)", "relative_intensity": 9, "raman_active": false, "kinetic_energy": "O 95%", "motion": "stretches Mo–O"}, {"frequency_cm-1": 976, "symmetry": "Bg", "relative_intensity": null, "raman_active": true, "kinetic_energy": "O 87%", "motion": "stretches Mo–O"}]}, "ground_state": {"method": "r²SCAN", "program": "dft", "energy_above_hull_meV_per_atom": 0, "magnetic_order": "ferromagnetic", "kind_of_order_is_decided_in_this_method": false}, "notes_on_the_results": {"notes": ["The Born charges, as means over directions and each element's atoms, are 4.56 for Eu, 4.63 for Mo, −1.96 for O and −1.36 for F. A line's dipole needn't follow from the mean Born charges, since their principal values run from −4.40 to −0.59 for O and from −1.95 to −0.88 for F.", "The remaining notes are on the crystal's structure and ground state.", "Its Eu has a moment of about 6 μB, which marks it as trivalent, or nearly so. The real trivalent ion has no moment in its ground state, since its orbital moment, which is left out here, cancels its spin. r²SCAN also puts its one empty majority-spin 4f level at or just above the Fermi level, which closes any real gap or makes it far too narrow.", "The magnetic order is undecided, since the lowest states are too close to rank with confidence.", "The gap depends on the order: in r²SCAN and on the same k-points, another state, with opposed spins and no net moment, has a gap that is 0.09 eV wider."]}, "run_times": {"this_property": ["r²SCAN finite-difference Γ-point phonons with their ground state (28 atoms, 96 k-points, spin-polarised): 85 min on 16 vCPUs (Intel Xeon).", "r²SCAN single point with Berry-phase polarisation, 43 runs (28 atoms, 126 k-points, spin-polarised): 77 s to 4.4 min each on 16 vCPUs, summing to 2.0 h.", "HSE06 single point (28 atoms, 24 k-points, spin-polarised): 3.0 min on 16 vCPUs (Intel Xeon).", "HSE06 DFPT permittivity and Born charges with their ground state (28 atoms, 24 k-points, further k-points of its own for the field's response, spin-polarised): 26 min on 32 vCPUs (Intel Xeon).", "Together these used 69 vCPU-hours."]}}